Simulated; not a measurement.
{"formula": "NaY(BH4)4", "space_group": "C222_1", "property": "lattice thermal conductivity", "of": {"temperature_K": 300}, "method": {"name": "the phonons' Boltzmann equation by relaxation times, with three-phonon and isotope scattering, and wave-like tunnelling between branches, on forces from r²SCAN", "program": "The DFT code and phono3py 4.13, with our own scripts for the force constants", "known_error": "In our tests near 300 K, some in PBEsol, crystals that were too anharmonic for this method or had imaginary modes came out at 0.3 to 4 times the measured value."}, "notes": ["The crystal is taken as perfectly ordered, and any mixing of its elements on one kind of site, as in a solid solution, would usually lower the conductivity, and greatly if their masses differ widely.", "Hydrogen's zero-point motion is large, and its effect on the force constants is left out. An element's sites are numbered in the order in which the structure lists them.", "Wavevectors q are in the reciprocal axes of the conventional cell.", "The remaining notes are on the crystal's structure and ground state.", "The gap in r²SCAN is typically 20 to 30% too narrow, by our tests."], "caution": "Some of these results are doubtful; see the notes after them.", "values": {"conductivity_W_per_m_K": null}, "structure": {"cell": {"a": 8.561, "b": 12.145, "c": 9.133}, "sites": [["Na", "4a", 0.0645, 0, 0], ["Y", "4b", 0, 0.6547, 0.25], ["B", "8c", 0.0019, 0.2276, 0.9698], ["B", "8c", 0.2382, 0.4614, 0.7508], ["H", "8c", -0.0003, 0.1729, 0.4211], ["H", "8c", 0.0314, 0.3241, 0.9998], ["H", "8c", 0.102, 0.1976, 0.8807], ["H", "8c", 0.125, 0.2255, 0.5942], ["H", "8c", 0.1411, 0.4948, 0.8395], ["H", "8c", 0.1438, 0.0149, 0.7433], ["H", "8c", 0.1755, 0.466, 0.6291], ["H", "8c", 0.236, 0.1362, 0.2764]], "relaxed_in": "r²SCAN", "starting_structure": "a calculated one from the Materials Project"}, "ground_state": {"method": "r²SCAN", "program": "dft", "energy_above_hull_meV_per_atom": 14, "magnetic_order": "none"}, "notes_on_the_results": {"notes": ["The conductivity isn't settled, since the fitted force constants give imaginary phonons, among them one of 20i cm⁻¹ at q = (0, 2/3, 0) (in the Brillouin zone of C222_1), moving the atoms mostly along a, with 48% of its kinetic energy on Y, 30% on B (18% on B2 and 12% on B1), 12% on H and 10% on Na, so the crystal may be unstable at 0 K in this method, though the error from the fit or the k-points can be as large in a soft mode.", "With the imaginary modes simply left out, phono3py gives 1.3 W/(m K) at 300 K, as a mean over directions, with principal values from 1.2 to 1.3. That is by relaxation times and tunnelling, and without four-phonon scattering. It may be far off, and counts as no value. In our test in DFT, five real crystals with modes of up to 110i cm⁻¹ came out at 0.3 to 1.9 times their measured conductivities.", "Its harmonic spectrum, by frozen waves, leaves it unsettled whether any mode is imaginary. The lowest came out at 19i cm⁻¹ at q = (0, 2/3, 0)."]}, "run_times": {"this_property": ["Drawing of randomly displaced supercells: 6 s on 4 vCPUs (AMD EPYC).", "r²SCAN single point, 74 runs: from 5 s (132 atoms, 4 k-points) to 24 s (220 atoms, 4 k-points) on 16 vCPUs, summing to 16 min.", "r²SCAN DFPT permittivity and Born charges with their ground state (44 atoms, 3×3×3 k-mesh, further k-points of its own for the field's response): 13 s on 16 vCPUs (AMD EPYC).", "phono3py, harmonic phonons, after a fit of force constants to given forces (44 atoms, 90 q-points): 13 min on 16 vCPUs (AMD EPYC).", "phono3py, phonon Boltzmann transport by relaxation times with three-phonon scattering, after a fit of force constants to given forces (44 atoms, 90 q-points): 17 min on 16 vCPUs (AMD EPYC).", "Together these used 13 vCPU-hours."]}}